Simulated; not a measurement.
{"series": "B on Ba's site in different crystals", "what_changes": "the host, in order of its band gap", "about": "These values are gathered from the members' own records, and the series may have further members that aren't given here. A pair of members is compared in the methods that have both. The methods disagree on it if two put it in opposite orders, each by more than any stated margin, and it's otherwise too close to tell if one is within that margin. Signs are counted likewise. A percentage is null where the mean size is within the margin. Agreement between methods doesn't show that they're right.", "quantities": [{"quantity": "the donor level, at which it stops being positive, in eV below the conduction-band bottom", "methods_and_checks": ["Each member is one guest atom in a supercell at one k-point, corrected for the cell's size, and usually by a larger cell in r²SCAN, which in narrow gaps has four. With VASP its structures were searched for in PBEsol and relaxed in r²SCAN, with rVV10 where that is named. The hybrids HSE06 and DD-RSH-CAM, in our DFT code, start mainly from those and from each other's, and r²SCAN's levels are set against HSE06's band edges, so the three aren't independent. Spin–orbit coupling is left out. Where an element has several sites, members may be on different ones. A value that isn't settled is left out, and the members' own records have further doubts. On 104 measured levels r²SCAN was 14% of the gap off on average, which passed our mark. It missed on 3d metals on a site and in Ge. On 105 measured levels HSE06 was 13% of the gap off on average, which passed our mark. It missed on 3d metals on a site, on interstitials and in Ge. On 98 measured levels DD-RSH-CAM was 16% of the gap off on average, which passed our mark. It missed on 3d metals on a site, on interstitials, in Ge, on single acceptors, on interstitial hydrogen and on 3d metals. The tests of the method as it's run here weren't blind: the calculation, and our rules for which values count, were refined after results on those cases had been seen, though nothing was fitted to them. In earlier blind tests against measurement, all three passed our mark on hydrogen and missed it on single donors, and r²SCAN passed it on 3d metals and missed it on single acceptors. A level in the gap is never negative, so the tally of signs says nothing here."], "members": [{"member": "BaTiO3 (P4mm)", "note": "A hydrogen-like model gives it in r²SCAN and HSE06. The host is probably unstable at 0 K.", "r²SCAN": 0.0, "HSE06": 0.0, "DD-RSH-CAM": 0.63}, {"member": "BaTiO3 (R3m)", "note": "It isn't settled in r²SCAN. At a charge of 0 the larger supercell gave no usable energy for its lowest state.", "HSE06": 0.73, "DD-RSH-CAM": 1.47}], "agreement": {"margin": 0.05, "all methods": {"on_each_member's_sign": {"agree": 1, "disagree": 0, "too_close_to_tell": 1}, "on_each_pair's_order": {"agree": 1, "disagree": 0}}, "DD-RSH-CAM against HSE06": {"on_each_member's_sign": {"agree": 1, "disagree": 0, "too_close_to_tell": 1}, "on_each_pair's_order": {"agree": 1, "disagree": 0}, "mean_difference": 0.685, "mean_absolute_difference_as_percent_of_the_mean_size": 187.7, "mean_absolute_difference_in_changes_between_members_as_percent_of_their_mean_size": 15.1}}}, {"quantity": "formation energy from the elements at 0 K, with the Fermi level in mid-gap, in eV", "methods_and_checks": ["The guest comes from its element at 0 K, and any atom that it replaces returns to its own, so no compound limits their chemical potentials. The Fermi level is in the middle of HSE06's gap, and each method has its own lowest charge there. The elements have r²SCAN's structures and magnetic orders in each method, but for weak moments and moves worth under 0.05 eV, and any change that r²SCAN found in a larger supercell is added in each. Unless it's noted otherwise, the r²SCAN and rev-vdW-DF2 values are VASP's, shifted by our DFT code's difference from it on single points in r²SCAN. The HSE06 value comes from the same code and supercells as its levels, with no dispersion forces. The rev-vdW-DF2 value comes from single points in VASP on r²SCAN's structures and spins, at each charge within 0.5 eV of the lowest in r²SCAN. HSE06's and rev-vdW-DF2's formation energies haven't been checked against measurements."], "members": [{"member": "BaTiO3 (P4mm)", "note": "The host is probably unstable at 0 K.", "r²SCAN": 2.77, "HSE06": 2.12, "rev-vdW-DF2": 2.95}, {"member": "BaTiO3 (R3m)", "note": "At a charge of 0 the larger supercell gave no usable energy for its lowest state.", "r²SCAN": 3.31, "HSE06": 2.8, "rev-vdW-DF2": 3.46}], "agreement": {"margin": 0.1, "all methods": {"on_each_member's_sign": {"agree": 2, "disagree": 0}, "on_each_pair's_order": {"agree": 1, "disagree": 0}}, "HSE06 against r²SCAN": {"on_each_member's_sign": {"agree": 2, "disagree": 0}, "on_each_pair's_order": {"agree": 1, "disagree": 0}, "mean_difference": -0.58, "mean_absolute_difference_as_percent_of_the_mean_size": 19.1, "mean_absolute_difference_in_changes_between_members_as_percent_of_their_mean_size": 25.9}, "rev-vdW-DF2 against r²SCAN": {"on_each_member's_sign": {"agree": 2, "disagree": 0}, "on_each_pair's_order": {"agree": 1, "disagree": 0}, "mean_difference": 0.165, "mean_absolute_difference_as_percent_of_the_mean_size": 5.4, "mean_absolute_difference_in_changes_between_members_as_percent_of_their_mean_size": 5.6}}}]}